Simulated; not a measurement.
{"formula": "CaIn2S4", "space_group": "Cccm", "property": "Seebeck coefficient against doping and temperature", "of": {"carriers": "electrons"}, "method": {"name": "Boltzmann equation at a constant relaxation time, on HSE06's bands with spin–orbit coupling, as our own script fitted them to its levels and r²SCAN's", "program": "The DFT code and BoltzTraP2 26.3.1", "known_error": "In our only tests with gaps over 1 eV in r²SCAN, on three oxides and TiCoSb, whose gaps reach 2.2 eV, it fell short of all 14 measured coefficients, typically by a third. Our checks add no k-points between the lines that a note describes, so a value can occasionally be off by several times what they show, above all where many bands cross near an edge, as in a supercell."}, "notes": ["Each mass is that of one parabolic band with as many electrons and the same conductivity or Seebeck coefficient.", "The values without an axis are for grains of all orientations side by side.", "While one sign of carrier conducts, the coefficient depends on how the relaxation time changes with energy, and not on its length. The second set of values has scattering in proportion to the density of states, which in doped crystals missed measurements by more, nearly always falling short, and sometimes had the wrong sign.", "Doping only moves the Fermi level in the static crystal's bands, which is crude at 10²¹ per cm³. Phonon drag and polarons are left out, and whether the crystal can be so doped or so heated isn't calculated.", "The remaining notes are on the crystal's structure and ground state.", "The gap in r²SCAN is typically 20 to 30% too narrow, by our tests."], "values": {"net_doping_per_cm3": [1e+18, 1e+19, 1e+20, 1e+21], "seebeck_coefficient_microvolt_per_K": {"300 K": [-353, -178, -124, -42], "600 K": [-540, -351, -206, -75], "900 K": [-640, -444, -262, -102]}, "seebeck_coefficient_with_scattering_by_density_of_states_microvolt_per_K": {"300 K": [-292, -111, 28, -23], "600 K": [-404, -211, -47, -30], "900 K": [-489, -293, -113, -37]}, "seebeck_coefficient_by_axis_microvolt_per_K": {"a": {"300 K": [-358, -186, -139, -43], "600 K": [-558, -369, -219, -76], "900 K": [-652, -455, -271, -102]}, "b": {"300 K": [-342, -162, -75, -63], "600 K": [-497, -308, -171, -100], "900 K": [-617, -422, -251, -128]}, "c": {"300 K": [-350, -175, -115, -25], "600 K": [-524, -335, -188, -53], "900 K": [-617, -421, -240, -79]}}, "conductivity_over_relaxation_time_1e18_per_ohm_m_s": {"300 K": [0.095, 0.91, 6.5, 39], "600 K": [0.067, 0.65, 5.4, 36], "900 K": [0.049, 0.49, 4.5, 33]}, "conductivity_over_relaxation_time_by_axis_1e18_per_ohm_m_s": {"a": {"300 K": [0.15, 1.5, 12, 83], "600 K": [0.12, 1.2, 11, 76], "900 K": [0.096, 0.95, 9.0, 69]}, "b": {"300 K": [0.065, 0.61, 3.1, 13], "600 K": [0.036, 0.34, 2.4, 14], "900 K": [0.023, 0.22, 1.9, 14]}, "c": {"300 K": [0.065, 0.62, 4.2, 20], "600 K": [0.043, 0.41, 3.3, 18], "900 K": [0.029, 0.29, 2.5, 16]}}, "fermi_level_above_the_conduction_band_bottom_eV": {"300 K": [-0.04, 0.04, 0.15, 0.31], "600 K": [-0.16, -0.04, 0.1, 0.3], "900 K": [-0.33, -0.15, 0.03, 0.28]}, "conductivity_mass_in_electron_masses": {"300 K": [0.3, 0.31, 0.43, 0.73], "600 K": [0.42, 0.44, 0.52, 0.79], "900 K": [0.57, 0.58, 0.63, 0.86]}, "seebeck_mass_in_electron_masses": {"300 K": [0.33, 0.37, 1.0, 1.4], "600 K": [0.72, 0.76, 1.1, 1.3], "900 K": [1.0, 1.1, 1.2, 1.2]}, "highest_power_factor_over_relaxation_time_1e10_W_per_m_K2_s": {"300 K": 13, "600 K": 30, "900 K": 42}, "doping_at_that_power_factor_per_cm3": {"300 K": 3e+20, "600 K": 3e+20, "900 K": 4e+20}, "seebeck_coefficient_at_that_power_factor_microvolt_per_K": {"300 K": -99, "600 K": -140, "900 K": -163}, "with_a_coefficient_of_at_least_100_microvolt_per_K": {"highest_power_factor_over_relaxation_time_1e10_W_per_m_K2_s": {"300 K": 13}, "doping_at_that_power_factor_per_cm3": {"300 K": 2e+20}, "seebeck_coefficient_at_that_power_factor_microvolt_per_K": {"300 K": -101}}, "gap_of_these_bands_eV": 3.11}, "structure": {"cell": {"a": 6.544, "b": 10.208, "c": 10.259}, "sites": [["Ca", "4a", 0, 0, 0.25], ["In", "8l", 0.0036, 0.2813, 0], ["S", "8k", 0.25, 0.25, 0.1818], ["S", "8l", 0.2117, 0.9292, 0]], "relaxed_in": "r²SCAN", "starting_structure": "a calculated one from the Open Quantum Materials Database"}, "ground_state": {"method": "r²SCAN", "program": "dft", "energy_above_hull_meV_per_atom": 41, "magnetic_order": "none"}, "notes_on_the_results": {"notes": ["The bands are r²SCAN's, corrected by a fit to HSE06's own levels at 37 k-points. Near the edges the fit misses a point that is left out of it by about 5 meV, on average.", "The bands have a gap of 3.11 eV, against a gap of 2.61 eV in r²SCAN with spin–orbit coupling.", "Within 0.3 eV of their bottom, the conduction bands have minima at Γ (one valley) and at a point near k = (0.5, 0, 0) (2 valleys, 0.16 eV higher). Here k is in the reciprocal axes of the conventional cell. Valleys with a barrier of under 15 meV between them count as one. Where two bands cross, the interpolation can make the crossing look like a valley.", "The sums count the calculated bands' states within 1.2 eV of the band edges, with BoltzTraP2's limit on the Fermi function's argument (fd._FD_XMAX) set to 60. For the second set, our script finds the mean squared velocity at each energy in bins of 0.005 meV, on up to eight randomly shifted k-meshes.", "BoltzTraP2 interpolated the bands from 548 k-points that symmetry leaves distinct, and misses further points near the edges by about 1 meV. The crystal's lattice planes lie up to 10.3 Å apart, so each k-point near a band edge was put on a line of 12 across the zone, at right angles to those planes. As a check, the sums were repeated with lines of half as many, and with a Fourier series that is smoother from one line to the next, each time with other random shifts. That changes the given tables of Seebeck coefficients and conductivities by 3% or less, with a coefficient's size taken as at least 86 μV/K and at most 500.", "The highest power factor is sought among the dopings of 10¹⁷ to 10²¹ per cm³ that give the coefficient the carriers' own sign, and leave the Fermi level within 0.5 eV of the gap. At 300 K its coefficient is under 100 μV/K in size, so the carriers' own conduction of heat would leave a poor thermoelectric."]}, "run_times": {"this_property": ["r²SCAN+SOC single point with band energies, 6 runs (14 atoms, 32 k-points): from 8 s (bands at 7 k-points) to 1.8 min (bands at 98 k-points) on 16 vCPUs, summing to 4.9 min.", "Gaussian-process model of a hybrid's correction to the bands, 3 runs: 2 to 3 s each on 4 vCPUs (Intel Xeon), summing to 7 s.", "HSE06+SOC single point with band energies, 2 runs (14 atoms, 16 k-points, light settings): 97 s (bands at 18 k-points) and 2.5 min (bands at 12 k-points) on 16 vCPUs.", "r²SCAN+SOC single point with band energies, 3 runs (14 atoms, 32 k-points, bands at 98 k-points): 92 s to 1.9 min each on 16 vCPUs (Intel Xeon), summing to 5.2 min.", "BoltzTraP2, band interpolation and Boltzmann transport, 3 runs (14 atoms, 13 bands): from 13 s to 19 s (both of those: 548 irreducible k-points) on 4 vCPUs, summing to 49 s.", "BoltzTraP2, band interpolation and search for valleys (14 atoms, 13 bands, 260 irreducible k-points): 4 s on 4 vCPUs (AMD EPYC).", "Together these used 3.9 vCPU-hours."]}}